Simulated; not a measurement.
{"step": "CH3CH2OH* + O* → CH3CH2O* + OH*", "face": "Ru(0001)", "about": "Part of a network of reactions for the thermal atomic layer deposition of Ru on itself. The slab was cut from the crystal at rev-vdW-DF2's lattice (a = 2.711, c = 4.276 Å), and is 6.4 Å thick, with its lowest 50% of atoms held. In rev-vdW-DF2's tests of this slab with Cl, CO and an adatom, a finer k-mesh than the energies' moved an energy of adsorption by up to 0.01 eV (0.5%), a wider cell (where the site was the same) by 0.01 eV (0.6%), and more held layers by 0.07 eV (3.3%), where the percentages are of those energies' mean size.", "method": "Plane-wave PAW DFT in our DFT code. rev-vdW-DF2 made the structures and vibrations, from starts that learned potentials proposed, and r²SCAN+rVV10, optB88-vdW and RPBE are single points on those structures. optB88-vdW is close kin to rev-vdW-DF2, so their agreement shows little, and RPBE has no dispersion, so it binds large fragments too weakly. A star marks what is adsorbed. Each fragment is alone in its cell on a clean face, where a film that grows is crowded and rough. Energies are electronic, with no zero-point energy unless they say so. The slab is Ru64, with its lowest 32 atoms held, in a cell of 1.02 nm² by 25 Å, with a dipole correction. Its k-mesh is 2×2 shifted for structures and 3×3 shifted for energies, which are extrapolated from a Gaussian smearing of 0.2 eV. Each energy had a search for lower electronic states. rev-vdW-DF2's also tested for a magnet, and the other methods have spin only where it found one. Wavenumbers are with the slab held still, so by the reduced mass the stretch of a bond to one of its atoms is too low, by up to about half where that atom is much the lighter. Reactants and products are each at their lowest found, and apart, from runs that aren't among those timed here. Atoms count as bonded within 1.22 times the sum of their covalent radii plus 0.1 Å, and hollows of different stacking aren't told apart.", "search": "The learned potential PET-MAD began 18 scans and 40 guesses with the bonds half made, and refined the lowest, which it also tried at 24 other places. Another learned potential climbed from 32 copies of the lowest tops. DFT tried 4 of the lowest paths, and a lower one may exist. Moves between sites and conformers are taken to be faster than the step. One calculator jumped between all these structures, which is the likely cause of any warning on its trajectory's energy.", "known_errors": ["Against 15 barriers of small molecules on Ru, Rh, Ir and NiAl, derived from measurements (three are those of functionals that match molecular beams, one of them RPBE), the mean absolute error was 0.41 eV (46% of the mean size) in rev-vdW-DF2, 0.50 (55%) in r²SCAN+rVV10, 0.35 (39%) in optB88-vdW and 0.16 (18%) in RPBE. On average rev-vdW-DF2 put the 7 from the gas 0.56 eV (77%) too low, the 5 splittings on the surface 0.29 eV (31%) too low and the 3 recombinations 0.28 eV (22%) too high. In rev-vdW-DF2, 29 differences between them of over 0.2 eV (0.87 on average) were 58% off, and 86% had the right sign. So rev-vdW-DF2 missed our pass mark (0.2 eV and 25%, with differences under 50% off and 85% right in sign). RPBE met it. Trends between faces are barely tested. No measured case had a halogen, a precursor or a large ligand, or was on Mo or a silicide.", "A random 162 steps were searched again on PET-MAD alone, about three times as hard and from another seed. In rev-vdW-DF2 its top was over 0.1 eV lower (about 14% of a typical barrier) in 24, and that much higher in 11. Only 10 of the lower ones were converged saddles that lead to the products, and those were at most 0.5 eV lower.", "As a test of the program alone, VASP made r²SCAN+rVV10 single points on the same structures for 1099 steps of smaller fragments without spin. Its barriers differed from our DFT code's by a mean 0.004 eV (0.6% of their mean size), and by at most 0.03."], "outcome": "The top is a saddle that was converged on DFT's forces, with a negative curvature along its mode. DFT relaxations from its two sides gave the structures before and after it. Those could stop at 0.05 eV/Å, so either may be a shelf and no true minimum.", "top_above_the_reactants_eV": {"rev-vdW-DF2": 0.45, "r²SCAN+rVV10": 0.52, "optB88-vdW": 0.47, "RPBE": 0.57, "range": "0.12 eV, 24% of their mean size (0.07 eV without RPBE)"}, "reaction_energy_eV": {"rev-vdW-DF2": -0.02, "r²SCAN+rVV10": -0.03, "optB88-vdW": -0.01, "RPBE": 0.13, "range": "0.16 eV, of values near zero (0.02 eV without RPBE)", "signs": "too near zero to tell"}, "rates": {"about": "By transition-state theory, at kT/h over the highest in free energy of the top and the two sides, with no tunnelling, diffusion or count of equivalent paths. Where two fragments meet, a constant is per site, and is to be multiplied by both coverages. The adsorbate's atoms vibrate harmonically on a rigid slab, with imaginary modes and those under 50 cm⁻¹ raised to that, which understates the entropy of what is loosely bound.", "°C": [200, 300, 400], "forward": {"rev-vdW-DF2_zero_point_change_to_the_top_eV": -0.15, "rev-vdW-DF2_prefactor_over_the_top_at_300_°C_per_s": "1.4e+12", "log10_rate_constant_per_s": {"rev-vdW-DF2": [8.9, 9.5, 9.9], "r²SCAN+rVV10": [8.3, 8.9, 9.4], "optB88-vdW": [8.7, 9.3, 9.8], "RPBE": [7.7, 8.5, 9.0], "range": [1.2, 1.0, 0.9], "range_without_RPBE": [0.6, 0.6, 0.5]}}, "backward": {"rev-vdW-DF2_zero_point_change_to_the_top_eV": -0.13, "rev-vdW-DF2_prefactor_over_the_top_at_300_°C_per_s": "2.1e+12", "log10_rate_constant_per_s": {"rev-vdW-DF2": [8.7, 9.3, 9.8], "r²SCAN+rVV10": [8.0, 8.7, 9.2], "optB88-vdW": [8.6, 9.3, 9.7], "RPBE": [9.0, 9.6, 10.0], "range": [1.0, 0.9, 0.8], "range_without_RPBE": [0.7, 0.6, 0.6]}}}, "in_rev-vdW-DF2": {"apart": {"CH3CH2OH*": "O to 1 Ru", "O*": "O to 3 Ru", "CH3CH2O*": "O to 3 Ru", "OH*": "O to 3 Ru"}, "along_the_path": {"before": {"eV_against_the_top_on_the_structures_mesh": -0.32, "parting_O8–H9_Å": 0.99, "forming_H9–O10_Å": 1.86, "bonded": "O to 1 Ru; O to 3 Ru"}, "top": {"eV_against_the_top_on_the_structures_mesh": 0.0, "parting_O8–H9_Å": 1.28, "forming_H9–O10_Å": 1.17, "bonded": "O to 1 Ru; O to 2 Ru"}, "after": {"eV_against_the_top_on_the_structures_mesh": -0.05, "parting_O8–H9_Å": 1.62, "forming_H9–O10_Å": 1.02, "bonded": "O to 1 Ru; O to 2 Ru"}}, "at_the_top": {"bonds_to_the_slab_Å": {"O8–Ru(s)": [2.09], "O10–Ru(s)": [2.06, 2.07]}, "own_bonds_Å": {"C1–C5": 1.51, "C5–O8": 1.42, "H9–O10": 1.17}, "bader_charge_e": -0.91, "bader_charges_e": {"C1": 0.02, "C5": 0.5, "O8": -1.04, "O10": -0.99}, "work_function_eV": {"clean": 5.3, "with_it": 4.82}, "d_band_centre_of_the_bonded_atoms_when_clean_eV": -1.46, "largest_move_of_a_slab_atom_Å": 0.06, "wavenumbers_cm-1": "783i 49 91 133 144 187 256 279 354 414 519 620 751 875 1030 1055 1093 1226 1238 1319 1345 1376 1404 1419 1445 2583 2783 2920 2976 3027", "structure_Å": "C1 0.00 0.00 3.24; H2 0.56 -0.32 2.34; H3 -0.18 -0.90 3.85; H4 0.65 0.70 3.79; C5 -1.31 0.66 2.87; H6 -1.89 0.93 3.77; H7 -1.95 -0.07 2.29; O8 -1.11 1.85 2.11; H9 -2.19 2.53 2.03; O10 -3.11 3.09 1.58; Ru(s) -0.78 1.73 0.04; Ru(s) -3.53 1.80 0.01; Ru(s) -2.19 4.09 0.03"}}, "run_times": ["a search for a fragment's poses with the learned potential PET-MAD (73 atoms): 153 s on 16 vCPUs (AMD EPYC).", "a search for a step's saddles with the learned potential PET-MAD (74 atoms): 1,257 s on 16 vCPUs (AMD EPYC).", "rev-vdW-DF2 search for a saddle and its ends in our DFT code, with the learned potential PET-MAD choosing the steps, 2 runs (74 atoms): 491 to 1,140 s each on 16 vCPUs (AMD EPYC, Intel Xeon).", "rev-vdW-DF2 relaxation of a slab in our DFT code (64 atoms): 29 s on 16 vCPUs (AMD EPYC).", "rev-vdW-DF2 single point on a slab in our DFT code, with a search for lower electronic states, 3 runs (64 to 74 atoms): 18 to 388 s each on 16 vCPUs (AMD EPYC).", "r²SCAN+rVV10 single point on a slab in our DFT code, with a search for lower electronic states, 2 runs (64 to 74 atoms): 115 to 210 s each on 16 vCPUs (AMD EPYC).", "optB88-vdW single point on a slab in our DFT code, with a search for lower electronic states, 2 runs (64 to 74 atoms): 35 to 70 s each on 16 vCPUs (AMD EPYC).", "RPBE single point on a slab in our DFT code, with a search for lower electronic states, 2 runs (64 to 74 atoms): 31 to 81 s each on 16 vCPUs (AMD EPYC).", "searches for saddles and their ends with a learned potential, and not DFT (74 atoms): 20 s on one shared H100.", "rev-vdW-DF2 force constants of an adsorbate by finite differences in our DFT code, 2 runs (74 atoms): 638 to 646 s each on 16 vCPUs (AMD EPYC)."]}